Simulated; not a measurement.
{"formula": "Y6PtBi2", "space_group": "P-62m", "property": "a calculation that gave no result", "of": {"calculation": "magnetocrystalline anisotropy", "settings": {"functional": "r2SCAN", "self-consistent": false}}, "method": {"name": "magnetocrystalline anisotropy, for the crystal as relaxed in r²SCAN+rVV10", "program": "dft"}, "notes": ["The remaining notes are on the crystal's structure and ground state.", "r²SCAN+rVV10 can give a metal moments that are too large, or that the real one lacks, and can choose the wrong order."], "structure": {"cell": {"a": 8.399, "c": 4.147}, "sites": [["Y", "3f", 0.3996, 0, 0], ["Y", "3g", 0.76, 0, 0.5], ["Pt", "1a", 0, 0, 0], ["Bi", "2d", "1/3", "2/3", 0.5]], "relaxed_in": "r²SCAN+rVV10", "starting_structure": "a calculated one from the Alexandria database"}, "ground_state": {"method": "r²SCAN+rVV10", "program": "dft", "energy_above_hull_meV_per_atom": 9, "magnetic_order": "ferromagnetic"}, "notes_on_the_results": {"notes": ["The anisotropy is not settled, since the spins' response to spin–orbit coupling could not be solved."]}, "run_times": {"this_calculation": ["r²SCAN single point with force-theorem magnetic anisotropy, stopped by an error (9 atoms, 225 k-points, spin-polarised): 59 s on 16 vCPUs (AMD EPYC)."]}}